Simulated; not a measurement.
{"formula": "BaSrCaFeO6", "space_group": "F-43m", "property": "lattice thermal conductivity", "of": {"temperature_K": 300}, "method": {"name": "harmonic phonons by finite displacements in r²SCAN+U", "program": "Our DFT code for the forces and phonopy 4.13 for the interpolation, with our own scripts for the force constants and sums", "known_error": "In our tests of r²SCAN, 11 of 136 crystals with a measured structure had an imaginary mode, and in 7 crystals whose lowest mode was at 20i to 73i cm⁻¹, VASP's lay within 9 cm⁻¹ of it."}, "notes": ["The electrons are smeared by 0.15 eV, which weakens any anomaly that comes from the Fermi surface.", "r²SCAN can invent an imaginary mode in a magnetic metal: in our test it gave a stable ferromagnet (hcp Co) a large one, in two programs.", "The k-points can move a metal's low modes far: in our tests a denser mesh raised one by half in one metal, and made a large imaginary one real in another.", "The remaining notes are on the crystal's structure and ground state.", "r²SCAN+U can choose the wrong magnetic order, or give one to a crystal that really has none."], "caution": "The crystal's structure or ground state is in some doubt; see the notes after the results.", "values": {"conductivity_W_per_m_K": null}, "structure": {"cell": {"a": 8.15}, "sites": [["Ba", "4a", 0, 0, 0], ["Sr", "4b", 0.5, 0.5, 0.5], ["Ca", "4c", 0.25, 0.25, 0.25], ["Fe", "4d", 0.75, 0.75, 0.75], ["O", "24g", 0.5243, 0.25, 0.25]], "relaxed_in": "r²SCAN+U (U = 2.5 eV on Fe)", "starting_structure": "a calculated one from the Materials Project"}, "ground_state": {"method": "r²SCAN+U", "program": "our DFT code", "energy_above_hull_meV_per_atom": 98, "magnetic_order": "ferromagnetic"}, "notes_on_the_results": {"notes": ["No conductivity was calculated, since the Boltzmann equation needs every phonon to be real.", "There are imaginary modes at 1 of the 3 wavevectors that were calculated. The lowest calculated mode is 23i cm⁻¹ at Γ. It has 100% of its kinetic energy on O. O moves furthest. So the crystal, as calculated, would probably distort at 0 K, unless zero-point motion prevents it. Heat can make such a structure stable, which harmonic phonons can't show.", "The remaining notes are on the crystal's structure and ground state.", "The Fe ions lie on a symmetry axis and, by a rough count from the net moment, may have their d level partly filled. Uniform strains that split it led to no clearly lower state, but no run started from a Jahn–Teller distortion that alternates from ion to ion. So r²SCAN+U could have missed a gap that needs such a distortion, or an order of the orbitals or charges.", "The crystal comes out as a metal with its U, which suits insulators: a U favours moments, and an order of charges or orbitals that would open a gap can be missed."]}, "run_times": {"this_property": ["Our DFT code, r²SCAN+U single point (10 atoms, 8×8×8 k-mesh, spin-polarised): 50 s on 4 vCPUs (Intel Xeon).", "Our DFT code, r²SCAN+U single point, 31 runs (spin-polarised): from 29 s (10 atoms, 12×12×12 k-mesh) to 7.5 min (20 atoms, 864 k-points) on 16 vCPUs, summing to 64 min.", "phonopy, phonon spectrum and thermal properties from given force constants (10 atoms): 2 s on 4 vCPUs (AMD EPYC).", "phonopy, phonon density of states from given force constants (10 atoms): 1 s on 4 vCPUs (AMD EPYC).", "Together these used 17 vCPU-hours."]}}